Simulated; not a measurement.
{"formula": "Mn2SiO3(OH)2·H2O", "space_group": "Pca2_1", "property": "relaxed structure and formation energy", "method": {"name": "r²SCAN+U+rVV10 (U = 1.7 eV on Mn)", "program": "dft", "known_error": "On oxides and halides with a U in our tests, it missed measured formation enthalpies by 0.03 eV per atom and volumes by 2% on average. Its competing phases and elements may have used one too. Put on one zero, their energies agreed within 0.13 meV per atom in nine of ten, but about one magnetic run in fifty ended in another state."}, "notes": ["A learned potential took the relaxation's first steps, and DFT finished it. No distortion of lower symmetry was looked for, except any that an order of spins or orbitals brings, so the crystal may be unstable against one.", "The hull is built from a list of measured and predicted phases of these elements, in the same method. Most of those were relaxed by a learned potential and then loosely by DFT, which in a few left the potential's cell as it was.", "The energies of the metals with a U, and of O₂, F₂ and Cl₂, each have a shift that is fitted to measured formation enthalpies.", "The formation energy leaves out zero-point energy, which matters with so much hydrogen.", "A label such as Mn1 counts that element's sites, in the structure's order.", "Our list of phases has no other structure of this formula, so none was compared.", "In our tests on oxides of divalent Mn or Ni, the gap in r²SCAN with a U was mostly too narrow, by up to 1.8 eV.", "r²SCAN+U+rVV10 can choose the wrong magnetic order, or give one to a crystal that really has none."], "structure": {"cell": {"a": 12.672, "b": 7.178, "c": 5.322}, "sites": [["Mn", "4a", 0.0409, 0.1696, 0], ["Mn", "4a", 0.1891, 0.183, 0.4797], ["H", "4a", -0.0006, 0.334, 0.5038], ["H", "4a", 0.0636, 0.4804, 0.6795], ["H", "4a", 0.1187, 0.889, 0.2335], ["H", "4a", 0.1818, 0.4601, 0.1288], ["Si", "4a", 0.1855, 0.7879, 0.7949], ["O", "4a", 0.0518, 0.3432, 0.6446], ["O", "4a", 0.0727, 0.6913, 0.7492], ["O", "4a", 0.0754, 0.9851, 0.3078], ["O", "4a", 0.1762, 0.3256, 0.1316], ["O", "4a", 0.1818, 0.0124, 0.8076], ["O", "4a", 0.2307, 0.7172, 0.0738]], "relaxed_in": "r²SCAN+U+rVV10 (U = 1.7 eV on Mn)", "before_relaxation": {"source": "a measured one from the Crystallography Open Database", "space_group": "Pca2_1", "cell": {"a": 12.672, "b": 7.217, "c": 5.341}, "sites": [["Mn", "4a", 0.0421, 0.1687, 0], ["Mn", "4a", 0.1881, 0.1767, 0.478], ["H", "4a", 0.004, 0.338, 0.508], ["H", "4a", 0.064, 0.472, 0.682], ["H", "4a", 0.119, 0.891, 0.228], ["H", "4a", 0.181, 0.452, 0.123], ["Si", "4a", 0.1859, 0.7861, 0.7903], ["O", "4a", 0.0541, 0.3418, 0.6444], ["O", "4a", 0.0727, 0.6916, 0.747], ["O", "4a", 0.0742, 0.9841, 0.3062], ["O", "4a", 0.1787, 0.3178, 0.1337], ["O", "4a", 0.1829, 0.0097, 0.8047], ["O", "4a", 0.2323, 0.7153, 0.0669]]}}, "values": {"formation_energy_eV_per_atom": -1.867, "energy_above_hull_meV_per_atom": 0, "band_gap_eV": 2.91, "gap_is_direct": true, "least_direct_gap_eV": 2.91, "density_g_per_cm3": 3.27, "volume_Å3_per_atom": 9.31, "magnetic_order": "antiferromagnetic", "kind_of_order_is_decided_in_this_method": true, "net_moment_μB_per_formula_unit": 0.0, "dimensions_of_bonding": 2, "is_polar": true, "nearest_neighbours_Å": {"H–O": 0.97, "Si–O": 1.61, "Mn–O": 2.11}, "neighbours": {"Mn1 and Mn2": "6 O at 2.11 to 2.35 Å [MnO₆ octahedron, uneven bonds, angles 78 to 107°]", "H1 and H2": "1 O at 1.00 to 1.01 Å, facing 1 O at 1.56 to 1.64 Å (O–H···O 172 to 175°)", "H3": "1 O at 0.97 Å, facing 1 O at 2.06 Å (O–H···O 170°)", "H4": "1 O at 0.97 Å, facing 1 O at 1.97 Å (O–H···O 164°)", "Si": "4 O (2 at 1.61, 1 at 1.66 and 1 at 1.67 Å) [SiO₄ tetrahedron, angles 106 to 114°]", "O1": "2 H at 1.00 and 1.01 Å (107° apart) and 2 Mn at 2.26 and 2.27 Å (Mn–O–Mn 95°)", "O2": "1 H at 1.56 Å (bonded to another atom), 1 Si at 1.61 Å and 1 Mn at 2.20 Å (Si–O–Mn 119°)", "O3 and O4": "1 H at 0.97 Å and 3 Mn at 2.11 to 2.22 Å", "O5": "1 Si at 1.61 Å and 3 Mn (1 at 2.13, 1 at 2.24 and 1 at 2.35 Å)", "O6": "2 Si at 1.66 and 1.67 Å (139° apart)"}, "shortest_distances_of_other_pairs_Å": {"Mn–Mn": 3.08, "Si–Si": 3.12, "Mn–Si": 3.28}, "lowest_mixture_of_other_formulas": [{"formula": "Mn2SiO4", "space_group": "Pnma", "share_of_atoms": 0.538, "formation_energy_eV_per_atom": -2.517, "structure_is_from": "the Materials Project"}, {"formula": "H2O", "space_group": "R-3", "share_of_atoms": 0.462, "formation_energy_eV_per_atom": -1.085, "structure_is_from": "the Materials Project"}], "energy_above_that_mixture_meV_per_atom": -11}, "measured": ["Measured at an unlisted temperature: a = 12.672 Å, b = 7.217 Å and c = 5.341 Å (Nyfeler et al., American Mineralogist 80, 377, 1995; COD 9001675). The relaxed volume is 0.9% smaller. In the measured cell, the relaxed fractional coordinates put every atom within 0.08 Å of its measured place.", "Measured: density 3.202 g/cm³ (nchwaningite, calculated from X-ray cell).", "Measured: density 3.2 g/cm³ (nchwaningite).", "Measured: volume 9.39 Å³/atom (diffraction)."], "notes_on_the_results": {"notes": ["Through its 6 O, Mn1 shares edges with 3 Mn, and corners with 3 Mn (Mn–O–Mn 123 to 126°) and 2 Si. Through its 6 O, Mn2 shares edges with 5 Mn, and corners with 1 Mn (Mn–O–Mn 126°) and 2 Si. Through its 4 O, Si shares corners with 4 Mn and 2 Si (Si–O–Si 139°).", "The strongest bonds, judged by their lengths, form layers, and the shortest contact between those is H–O at 1.56 Å. Between atoms other than H it is O–O at 2.57 Å.", "The formation energy is relative to Mn's fitted energy, H₂ molecules, diamond Si and O₂'s fitted energy.", "The relaxed crystal is itself among the listed phases, one from the Materials Project, and the Materials Project or the COD lists a sample in its space group.", "Occupations of the d shells' natural orbitals, out of 1 for each spin, with U = 1.7 eV on Mn: Mn1, majority 1.00 × 3, 0.99 × 2 and minority 0.09, 0.08, 0.03, 0.02 × 2; Mn2, majority 1.00 × 3, 0.99 × 2 and minority 0.10, 0.08, 0.03, 0.02 × 2.", "The band gap is direct, at Γ. The valence bands are as high at the zone-boundary point k = (0, 0.5, 0), to within 0.01 eV. Here k is in the reciprocal axes of the conventional cell."]}, "run_times": {"relaxation_and_ground_state": ["The learned potential PET-OMat, first guess at the structure, which DFT may not use (52 atoms): 13 s on 4 vCPUs (Intel Xeon).", "r²SCAN+U+rVV10 single point, 54 runs (spin-polarised): from 16 s (52 atoms, 24 k-points, light settings) to 50 s (104 atoms, 12 k-points, light settings) on 16 vCPUs (AMD EPYC), summing to 24 min.", "r²SCAN+U+rVV10 relaxation, 4 runs (52 atoms, spin-polarised): from 59 s (80 k-points, 2 steps) to 4.3 min (80 k-points, 6 steps) on 16 vCPUs (AMD EPYC), summing to 8.6 min.", "r²SCAN+U+rVV10 single point with band energies, 2 runs (52 atoms, 80 k-points, spin-polarised): 81 s (bands at 20 k-points) and 2.5 min (bands at 75 k-points) on 16 vCPUs (AMD EPYC).", "Together these used 9.7 vCPU-hours."]}}